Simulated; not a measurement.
{"formula": "Pd2SnO6", "space_group": "C2/m", "property": "large polarons", "method": {"name": "r²SCAN+rVV10, by Fröhlich's model and Feynman's solution of it, from the band masses, the Born charges and the vibrations at Γ, with the response to a field in r²SCAN", "program": "dft", "known_error": "In our tests on six simple semiconductors and halides, the electrons' coupling lay within 20% of the value that follows from measurements in five (listed by Devreese, arXiv:cond-mat/0004497) and was half of it in CuCl (whose measured phonon we took from memory), and holes, edges of d or f bands and compounds of Pb, Bi or Po weren't tested."}, "notes": ["Spin–orbit coupling is left out. Where an edge is made of the levels of Sn, other than s levels, it can change that carrier's mass severalfold, and the other values change with the mass.", "Masses are in electron masses, at the polar phonons' energy from each band edge, and α is the Fröhlich coupling. The model leaves out short-range forces, which can trap a carrier whatever its α.", "Here k is in the reciprocal vectors of the cell that is given.", "The remaining notes are on the crystal's structure and ground state.", "The gap of an oxide of Zn, Cd, In or tetravalent Sn in r²SCAN+rVV10 is often half the real one."], "values": {"electron_frohlich_coupling": null, "electron_polaron_binding_meV": null, "electron_polaron_mass_m_e": null, "hole_frohlich_coupling": 1.52, "hole_polaron_binding_meV": 80, "hole_polaron_mass_m_e": 3.7, "mean_longitudinal_polar_phonon_meV": 54}, "structure": {"cell": {"a": 12.236, "b": 3.11, "c": 5.572, "beta": 93.13}, "sites": [["Pd", "4i", 0.3326, 0, 0.6604], ["Sn", "2a", 0, 0, 0], ["O", "4i", 0.1678, 0, 0.1101], ["O", "4i", 0.1716, 0, 0.5725], ["O", "4i", 0.4937, 0, 0.7544]], "relaxed_in": "r²SCAN+rVV10", "starting_structure": "a calculated one from the Alexandria database"}, "ground_state": {"method": "r²SCAN+rVV10", "program": "dft", "energy_above_hull_meV_per_atom": 102, "magnetic_order": "none"}, "notes_on_the_results": {"notes": ["ε∞ is 7.26 and ε₀ is 11.7, and 1/ε∞ − 1/ε₀, as a mean over directions, is 0.0531. The longitudinal polar modes that screen most lie between 11 and 78 meV. One mean stands for them only roughly.", "Electrons, at a point near k = (0.03, 0.34, 0.49): the conductivity mass is 1.2, and α uses ⟨√m⟩² = 1.2. Summed over the polar modes, α is 0.99, and with a mean phonon of 53 meV the length √(ħ/2mω) is 7.7 Å. The polaron is bound by 53.6 meV, and its mass is 1.5. None of these numbers for the electrons counts as a value, since in r²SCAN+rVV10 another valley at Γ, or a flat stretch of the band, lies within 0.05 eV of their edge, and the model leaves that out.", "Holes, at a point near k = (1, 0.12, 0): the conductivity mass is 2.7, and α uses ⟨√m⟩² = 2.7. Summed over the polar modes, α is 1.52, and with a mean phonon of 51 meV the length √(ħ/2mω) is 5.3 Å. The polaron is bound by 79.7 meV, and its mass is 3.7. With the band's anisotropy, the coupling adds to the polaron's mass, to first order, as α = 1.68 would in a round band. By direction and band, the masses run from about 1.3 to 6.1 or more, so one mass stands for them only roughly. So heavy a carrier, with so short a length, may really be a small polaron, which this model doesn't describe.", "Each band within 0.12 eV of an edge is calculated out to 0.4 Å⁻¹ from it, and interpolated smoothly between the calculated directions. The conductivity mass is from the carriers' mean squared speed in those bands, by Boltzmann's weights. Their kT is set to two fifths of the phonons' energy, so that a parabolic band's current would be carried at that energy.", "For the coupling and the range of masses, a band is taken as a parabola in each direction, which understates α and the polaron's mass where it flattens further out. Where it doesn't reach the phonons' energy, the parabola is fitted where it comes nearest to that, and is rough. In the coupling, a split-off band counts by its Boltzmann factor at 300 K, or is left out if it's over 0.04 eV away and flat in some direction. A polaron's mass is the conductivity mass times the factor that Feynman's whole solution gives for the ellipsoid that best fits its band."]}, "run_times": {"this_property": ["r²SCAN+rVV10 finite-difference Γ-point phonons with their ground state (9 atoms, 150 k-points): 56 s on 16 vCPUs (Intel Xeon).", "r²SCAN DFPT permittivity and Born charges with their ground state (9 atoms, 150 k-points, further k-points of its own for the field's response): 21 s on 16 vCPUs (Intel Xeon).", "r²SCAN+rVV10 single point with band energies, 2 runs (9 atoms, 80 k-points): 7 s (bands at 393 k-points) and 7 s (bands at 197 k-points) on 16 vCPUs (Intel Xeon).", "r²SCAN+rVV10 single point with band energies, 4 runs (9 atoms, 80 k-points): from 7 s (bands at 1 k-point) to 10 s (bands at 5 k-points) on 4 vCPUs (Intel Xeon), summing to 34 s.", "Together these used 27 vCPU-minutes."]}}